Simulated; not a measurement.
{"formula": "La2Ru12Si7", "space_group": "P-6", "property": "Bader charges", "method": {"name": "r²SCAN, with Bader's analysis of the density", "program": "our DFT code", "known_error": "In our tests on over 100 crystals, our DFT code's and VASP's mean charges of an element differed by 0.01 e in the median, and by about 0.3 e at most, in perchlorates, where our DFT code's match a calculation with all the electrons."}, "notes": ["Sites are numbered by element in the order of the structure's list, and are given only where an element's atoms differ by 0.05 e or more.", "A Bader charge is not an oxidation state: in a salt it's usually smaller, and in an alloy it also counts how the atoms share the space.", "Our own script averages the atoms' charges, and gives any maximum of the density on a bond between two like atoms of a non-metal or metalloid to those atoms.", "Electrons between the atoms, as in an electride, count as an atom's unless the density has a maximum there."], "structure": {"cell": {"a": 9.621, "c": 3.971}, "sites": [["La", "1a", 0, 0, 0], ["La", "1d", "1/3", "2/3", 0.5], ["Ru", "3j", 0.098, 0.3953, 0], ["Ru", "3j", 0.3941, 0.2052, 0], ["Ru", "3k", 0.0479, 0.7649, 0.5], ["Ru", "3k", 0.5614, 0.1277, 0.5], ["Si", "1e", "2/3", "1/3", 0], ["Si", "3j", 0.0632, 0.6271, 0], ["Si", "3k", 0.2778, 0.0398, 0.5]], "relaxed_in": "r²SCAN", "starting_structure": "a calculated one from the Alexandria database"}, "values": {"mean_charges_e": {"La": 1.53, "Ru": -0.6, "Si": 0.59}, "charges_of_unlike_sites_e": {"Ru1": -0.7, "Ru2": -0.87, "Ru3": -0.64, "Ru4": -0.18, "Si1": 1.22, "Si2": 0.52, "Si3": 0.45}, "mean_basin_volumes_Å3": {"La": 19.3, "Ru": 16.8, "Si": 11.2}}, "ground_state": {"method": "r²SCAN", "program": "our DFT code", "energy_above_hull_meV_per_atom": 63, "magnetic_order": "none"}, "run_times": {"this_property": ["Our DFT code, r²SCAN single point with Bader charges (21 atoms, 325 k-points): 58 s on 16 vCPUs (Intel Xeon)."]}}